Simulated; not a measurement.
{"formula": "C9H19Cl2N3O5Pt", "space_group": "P-1", "property": "orbital make-up of the electronic states", "method": {"name": "r²SCAN+rVV10, with Löwdin's projections of the states", "program": "our DFT code", "known_error": "In our tests on 61 crystals, our DFT code and VASP agreed within 0.05 eV on a centre and 1 point on a share nine times in ten, but another choice of orbitals often changes a share by 10 to 60% of itself, and typically moves a centre by 0.1 eV, or by 0.3 for an early metal's d and 0.7 for a metal's p."}, "notes": ["Our DFT code projects the states on free atoms' orbitals, made orthogonal by Löwdin's method, and our own script averages over energy, so counts and shares are approximate.", "A shell's centre is the mean energy of the middle 80% of its filled states, over all its element's atoms, and its marks are the means around their 10% and 90% points. Its count includes its share of the bonds, so a formally empty shell has one too.", "What a shell has below the lowest energy that is counted, as in the 2s bands of N, O and F, is left out, so its count can be short.", "Energies are from the valence-band top, and states are counted down to −12 eV. A shell may have gaps between its marks, so its centre is a mean and needn't be a level. Weight in a distant band can pull a mark far out, and the centre too.", "The shares of the highest filled and the lowest empty state are means over any states that are degenerate with them. Those within 0.3 eV can differ, since a flatter band nearby can outweigh that state.", "The rest of the states lies in shells that aren't named, such as most elements' outer s, or in no orbital, as between the atoms. Most metals' empty p shells aren't projected on, so their neighbours' counts and shares take in part of that weight.", "These states are calculated without spin–orbit coupling, which would split Pt 5d.", "The remaining notes are on the crystal's structure and ground state.", "In a crystal of molecules, the gap in r²SCAN+rVV10 was typically 35 to 45% narrower than by G₀W₀ in our tests."], "structure": {"cell": {"a": 7.986, "b": 10.053, "c": 10.147, "alpha": 98.35, "beta": 104.53, "gamma": 106.92}, "sites": [["N", "2i", 0.0224, 0.2901, 0.0145], ["N", "2i", 0.1974, 0.9051, 0.4195], ["N", "2i", 0.2166, 0.9658, 0.9356], ["H", "2i", 0.0022, 0.7791, 0.0793], ["H", "2i", 0.0082, 0.7147, 0.2841], ["H", "2i", 0.0585, 0.3917, -0.0005], ["H", "2i", 0.1014, 0.7052, 0.46], ["H", "2i", 0.1022, 0.9794, 0.8722], ["H", "2i", 0.135, 0.2818, 0.0846], ["H", "2i", 0.1468, 0.4939, 0.6095], ["H", "2i", 0.2067, 0.1012, 0.3809], ["H", "2i", 0.237, 0.7139, 0.3441], ["H", "2i", 0.2399, 0.0171, 0.0372], ["H", "2i", 0.2408, 0.9353, 0.6357], ["H", "2i", 0.2865, 0.3003, 0.6282], ["H", "2i", 0.3289, 0.0183, 0.9083], ["H", "2i", 0.3393, 0.5986, 0.5692], ["H", "2i", 0.364, 0.0844, 0.5811], ["H", "2i", 0.3491, 0.4481, 0.2841], ["H", "2i", 0.4024, 0.3723, 0.5119], ["H", "2i", 0.4346, 0.9326, 0.5833], ["H", "2i", 0.4144, 0.5749, 0.1831], ["Pt", "2i", 0.2009, 0.7581, 0.9171], ["C", "2i", 0.1322, 0.75, 0.3738], ["C", "2i", 0.1498, 0.9855, 0.3339], ["C", "2i", 0.2938, 0.5193, 0.6275], ["C", "2i", 0.309, 0.5006, 0.8736], ["C", "2i", 0.3157, 0.9682, 0.5628], ["C", "2i", 0.3732, 0.3977, 0.6102], ["C", "2i", 0.4218, 0.5718, 0.7856], ["C", "2i", 0.463, 0.5164, 0.2573], ["C", "2i", 0.4827, 0.2678, 0.1699], ["O", "2i", 0.0483, 0.9379, 0.2109], ["O", "2i", 0.1906, 0.554, 0.9102], ["O", "2i", 0.3138, 0.3864, 0.8989], ["O", "2i", 0.322, 0.2139, 0.1686], ["O", "2i", 0.4268, 0.8164, 0.8549], ["Cl", "2i", 0.0012, 0.6973, 0.6907], ["Cl", "2i", 0.3985, 0.8247, 0.1443]], "relaxed_in": "r²SCAN+rVV10", "starting_structure": "a measured one from the Crystallography Open Database"}, "values": {"filled_shells": {"N 2p": {"electrons_per_atom": 3.8, "centre_eV": -5.72, "lower_mark_eV": -7.6, "upper_mark_eV": -1.3}, "H 1s": {"electrons_per_atom": 0.6, "centre_eV": -5.29, "lower_mark_eV": -8.8, "upper_mark_eV": -1.7}, "Pt 5d": {"electrons_per_atom": 7.9, "centre_eV": -3.34, "lower_mark_eV": -7.0, "upper_mark_eV": -0.4}, "C 2p": {"electrons_per_atom": 2.6, "centre_eV": -4.51, "lower_mark_eV": -8.2, "upper_mark_eV": -1.5}, "O 2p": {"electrons_per_atom": 4.7, "centre_eV": -3.09, "lower_mark_eV": -7.5, "upper_mark_eV": -0.4}, "Cl 3p": {"electrons_per_atom": 5.4, "centre_eV": -1.71, "lower_mark_eV": -4.4, "upper_mark_eV": -0.3}}, "shares_within_0.3_eV_of_the_valence_band_top_percent": {"O 2p": 44, "Cl 3p": 20, "N 2p": 11, "Pt 5d": 10, "C 2p": 9, "H 1s": 4, "the rest": 2}, "shares_within_0.3_eV_of_the_conduction_band_bottom_percent": {"Pt 5d": 39, "Cl 3p": 39, "N 2p": 6, "O 2p": 6, "C 2p": 1, "the rest": 8}, "shares_of_the_highest_filled_state_percent": {"O 2p": 61, "Cl 3p": 14, "C 2p": 8, "Pt 5d": 7, "N 2p": 5, "H 1s": 2, "the rest": 2}, "shares_of_the_lowest_empty_state_percent": {"Pt 5d": 40, "Cl 3p": 39, "N 2p": 6, "O 2p": 6, "C 2p": 1, "H 1s": 1, "the rest": 9}}, "ground_state": {"method": "r²SCAN+rVV10", "program": "our DFT code", "energy_above_hull_meV_per_atom": 198, "magnetic_order": "none"}, "run_times": {"this_property": ["Our DFT code, r²SCAN+rVV10 single point with density of states (78 atoms, 36 k-points, 288-point k-mesh for the density of states): 6.2 min on 16 vCPUs (Intel Xeon)."]}}